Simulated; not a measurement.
{"formula": "LaNiO3", "space_group": "Pm-3m", "property": "Bader charges", "method": {"name": "r²SCAN+U (U = 2.4 eV on Ni), with Bader's analysis of the density", "program": "our DFT code", "known_error": "In our tests on over 100 crystals, our DFT code's and VASP's mean charges of an element differed by 0.01 e in the median, and by about 0.3 e at most, in perchlorates, where our DFT code's match a calculation with all the electrons."}, "notes": ["A Bader charge is not an oxidation state: in a salt it's usually smaller, and in an alloy it also counts how the atoms share the space.", "Our own script averages the atoms' charges, and gives any maximum of the density on a bond between two like atoms of a non-metal or metalloid to those atoms.", "Electrons between the atoms, as in an electride, count as an atom's unless the density has a maximum there.", "The remaining notes are on the crystal's structure and ground state.", "r²SCAN+U can choose the wrong magnetic order, or give one to a crystal that really has none."], "caution": "The crystal's structure or ground state is in some doubt; see the notes after the results.", "structure": {"cell": {"a": 3.83}, "sites": [["La", "1a", 0, 0, 0], ["Ni", "1b", 0.5, 0.5, 0.5], ["O", "3c", 0, 0.5, 0.5]], "relaxed_in": "r²SCAN+U (U = 2.4 eV on Ni)", "starting_structure": "a calculated one from the Open Quantum Materials Database"}, "values": {"mean_charges_e": {"La": 2.18, "Ni": 1.46, "O": -1.21}, "mean_basin_volumes_Å3": {"La": 17.1, "Ni": 6.8, "O": 10.7}}, "ground_state": {"method": "r²SCAN+U", "program": "our DFT code", "energy_above_hull_meV_per_atom": 21, "magnetic_order": "ferromagnetic"}, "notes_on_the_results": {"notes": ["The remaining notes are on the crystal's structure and ground state.", "The crystal lies 21 meV per atom above another structure of this formula, a measured one (COD 1000308) in space group R-3c.", "The Ni ions lie on a symmetry axis and, by a rough count from the net moment, may have their d level partly filled, and no run started from a Jahn–Teller distortion that alternates from ion to ion. So r²SCAN+U could have missed a gap that needs such a distortion, or an order of the orbitals or charges.", "The crystal comes out as a metal with its U, which suits insulators: a U favours moments, and an order of charges or orbitals that would open a gap can be missed."]}, "run_times": {"this_property": ["Our DFT code, r²SCAN+U single point with Bader charges (5 atoms, 1,458 k-points, spin-polarised): 20 s on 4 vCPUs (AMD EPYC)."]}}